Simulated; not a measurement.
{"formula": "Ti2FeCo", "space_group": "P4/mmm", "property": "orbital make-up of the electronic states", "method": {"name": "r²SCAN, with Löwdin's projections of the states", "program": "our DFT code", "known_error": "In our tests on 61 crystals, our DFT code and VASP agreed within 0.05 eV on a centre and 1 point on a share nine times in ten, but another choice of orbitals often changes a share by 10 to 60% of itself, and typically moves a centre by 0.1 eV, or by 0.3 for an early metal's d and 0.7 for a metal's p."}, "notes": ["Our DFT code projects the states on free atoms' orbitals, made orthogonal by Löwdin's method, and our own script averages over energy, so counts and shares are approximate.", "A shell's centre is the mean energy of the middle 80% of its filled states, over all its element's atoms, and its marks are the means around their 10% and 90% points. Its count includes its share of the bonds, so a formally empty shell has one too.", "Energies are from the Fermi level, and states are counted down to −12 eV, or −17 for Ti 3d. A shell may have gaps between its marks, so its centre is a mean and needn't be a level. Weight in a distant band can pull a mark far out, and the centre too.", "Densities of states are of both spins, and are converged to about 5%, except beside narrow peaks and in dips. Those at the Fermi level are averaged over about 0.1 eV, so beside a steep edge they take in its tail.", "The rest of the states lies in shells that aren't named, such as most elements' outer s, or in no orbital, as between the atoms. Most metals' empty p shells aren't projected on, so their neighbours' counts and shares take in part of that weight.", "The remaining notes are on the crystal's structure and ground state.", "r²SCAN puts the magnetic metals Cr, Fe and Co too low in energy beside many of their compounds, so one that has been made can seem unstable, most of all where that element is among its competing phases.", "r²SCAN can give a metal moments that are too large, or that the real one lacks, and can choose the wrong order."], "structure": {"cell": {"a": 4.221, "c": 2.98}, "sites": [["Ti", "2e", 0, 0.5, 0.5], ["Fe", "1a", 0, 0, 0], ["Co", "1c", 0.5, 0.5, 0]], "relaxed_in": "r²SCAN", "starting_structure": "a calculated one from the Alexandria database"}, "values": {"filled_shells": {"Ti 3d": {"electrons_per_atom": 2.9, "centre_eV": -2.23, "lower_mark_eV": -3.9, "upper_mark_eV": -0.7}, "Fe 3d": {"electrons_per_atom": 6.9, "centre_eV": -1.94, "lower_mark_eV": -3.4, "upper_mark_eV": -0.7}, "Co 3d": {"electrons_per_atom": 7.8, "centre_eV": -2.58, "lower_mark_eV": -3.8, "upper_mark_eV": -1.3}}, "states_at_the_fermi_level_per_eV_per_atom": 0.44, "mean_states_per_eV_per_atom_in_ranges_from_the_fermi_level": {"−1.5 to 0 eV": 0.94, "−0.3 to 0 eV": 0.46, "0 to 0.3 eV": 0.49, "0 to 1.5 eV": 1.09}, "shares_at_the_fermi_level_percent": {"Ti 3d": 45, "Fe 3d": 21, "Co 3d": 10, "the rest": 24}, "states_at_the_fermi_level_per_eV_per_atom_of_its_element": {"Ti 3d": 0.4, "Fe 3d": 0.36, "Co 3d": 0.18}}, "ground_state": {"method": "r²SCAN", "program": "our DFT code", "energy_above_hull_meV_per_atom": 2, "magnetic_order": "ferrimagnetic"}, "notes_on_the_results": {"notes": ["Within 1.5 eV of the Fermi level the density of states, per eV and atom and averaged over about 0.1 eV, is highest (1.94) at +1.25 eV. Within 1.5 eV of the Fermi level it is lowest (0.43) at −0.10 eV."]}, "run_times": {"this_property": ["Our DFT code, r²SCAN single point with density of states (4 atoms, 972 k-points, 5,632-point k-mesh for the density of states, spin-polarised): 43 s on 4 vCPUs (Intel Xeon).", "Our DFT code, r²SCAN single point with density of states (4 atoms, 3,042 k-points, 5,632-point k-mesh for the density of states, spin-polarised): 46 s on 16 vCPUs (Intel Xeon).", "Together these used 15 vCPU-minutes."]}}